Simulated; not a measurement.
{"formula": "LiAuSe", "space_group": "Fddd", "property": "Bader charges", "method": {"name": "r²SCAN, with Bader's analysis of the density", "program": "our DFT code", "known_error": "In our tests on over 100 crystals, our DFT code's and VASP's mean charges of an element differed by 0.01 e in the median, and by about 0.3 e at most, in perchlorates, where our DFT code's match a calculation with all the electrons."}, "notes": ["A Bader charge is not an oxidation state: in a salt it's usually smaller, and in an alloy it also counts how the atoms share the space.", "Our own script averages the atoms' charges, and gives any maximum of the density on a bond between two like atoms of a non-metal or metalloid to those atoms.", "The values leave out spin–orbit coupling.", "The remaining notes are on the crystal's structure and ground state.", "The gap in r²SCAN is typically 20 to 30% too narrow, by our tests.", "With spin–orbit coupling a gap in r²SCAN is usually too narrow, so it needn't be nearer the real one than the gap without."], "structure": {"origin_choice": 2, "cell": {"a": 9.355, "b": 9.471, "c": 11.672}, "sites": [["Li", "16g", 0.125, 0.125, 0.4684], ["Au", "16c", 0, 0, 0], ["Se", "16e", 0.4152, 0.125, 0.125]], "relaxed_in": "r²SCAN", "starting_structure": "a calculated one, made by putting other elements into a structure from the Materials Project or the Crystallography Open Database and relaxing it with the learned potential PET-OMat"}, "values": {"mean_charges_e": {"Li": 0.9, "Au": -0.08, "Se": -0.82}, "mean_basin_volumes_Å3": {"Li": 3.9, "Au": 28.0, "Se": 32.7}}, "ground_state": {"method": "r²SCAN", "program": "our DFT code", "energy_above_hull_meV_per_atom": 14, "magnetic_order": "none"}, "run_times": {"this_property": ["Our DFT code, r²SCAN single point with Bader charges (12 atoms, 144 k-points): 37 s on 4 vCPUs (Intel Xeon)."]}}